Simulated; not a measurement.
{"formula": "ScUSe4", "space_group": "P2/m", "property": "altermagnetism and spin splitting", "method": {"name": "r²SCAN+rVV10", "program": "dft", "known_error": "Its classing of a given order agreed with a second analysis for all 137 antiferromagnets in our tests, so it is as sure as the calculated order and structure."}, "notes": ["The values leave out spin–orbit coupling.", "The remaining notes are on the crystal's structure and ground state.", "A partly filled 5f shell has several states in r²SCAN, and a calculation can end in one that is up to 0.1 eV per atom above the lowest, with another gap and another ranking of the magnetic orders.", "The moments on uranium are the spins alone, without the orbital moment, which opposes the spin and is usually as large or larger. The real moments on uranium, and their order, may be quite different, or they may vanish.", "r²SCAN puts the filled 5f levels of uranium too high and the empty ones too low, so the real gap may be much wider than r²SCAN's.", "r²SCAN+rVV10 can choose the wrong magnetic order, or give one to a crystal that really has none."], "structure": {"cell": {"a": 6.135, "b": 4.018, "c": 6.746, "beta": 89.81}, "sites": [["Sc", "1a", 0, 0, 0], ["U", "1f", 0, 0.5, 0.5], ["Se", "2m", 0.2501, 0, 0.3294], ["Se", "2n", 0.2417, 0.5, 0.8353]], "relaxed_in": "r²SCAN+rVV10", "starting_structure": "a calculated one from the Alexandria database"}, "values": {"is_altermagnet": false, "largest_spin_moment_within_a_sphere_μB": 1.37}, "ground_state": {"method": "r²SCAN+rVV10", "program": "dft", "energy_above_hull_meV_per_atom": 56, "magnetic_order": "antiferromagnetic"}, "notes_on_the_results": {"notes": ["In the calculated order, spins are opposed in all of the U–U pairs at 4.02 Å. The real crystal's pattern can be another.", "It isn't an altermagnet, since a translation takes one spin's atoms to the other's, which makes the two spins' bands the same at every k-point. None of the orders that were searched is one."]}}